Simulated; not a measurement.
{"property": "XPS core-level shifts at a defect", "host": "β-Si₃N₄", "formula": "Si3N4", "space_group": "P6_3/m", "defect": "O on a site of N next to O on a site of N", "symbol": "O_N–O_N(0)", "charge": 0, "series": ["Core-level shifts of O in β-Si₃N₄", "Core-level shifts of the host's atoms around a guest on a site of N next to O on a site of N in β-Si₃N₄"], "method": "Every value is calculated by DFT, and not measured, in the plane-wave PAW program VASP 6.6.1. The cell has 168 sites, on a lattice from r²SCAN in our DFT code, with one mean-value k-point, a cutoff of 410 eV and the PAW files N, O and Si_GW. The start is the lowest state of this charge in an earlier search of many sites, shapes and spins, in r²SCAN and HSE06. Its relaxation is in the meta-GGA r²SCAN, as a closed shell. That state's bonds, charges and core levels are used to choose at most three atoms, within 5.5 Å of the defect. On that structure, r²SCAN, the screened hybrid HSE06 and the GGA PBEsol give each one's binding energy as the difference of two total energies (ΔSCF), without and with a whole core hole. Its electron leaves the cell, the valence electrons relax, and the atoms and the other core electrons are held. The hole has no spin, and there is no spin–orbit coupling. Such an energy holds a constant of the PAW file, so only its shift is given, from a reference in the same supercell. Our own code aligns each cell with the perfect one by its far atoms' core levels, and takes out the potential of a charged defect's images, as Kumagai and Oba's point charges (Phys. Rev. B 89, 195205) in the crystal's calculated static permittivity. Bader charges are from critic2, with the smooth valence density summed in the whole density's basins, so they can differ from all-electron ones. The warm-ups start from neutral atoms' density, which in a charged cell draws a harmless warning from VASP's mixer (BRMIX).", "definitions": "A positive shift is to a higher binding energy. It's that between two peaks of one sample, with one Fermi level, in the limit of few defects. A defect that moves the Fermi level also moves all the peaks together, which isn't counted. A charged defect's own potential is counted, with no screening by free carriers or by a nearby defect of the other sign. The initial-state part is from the Kohn–Sham core level in the ground state, and the screening part is the rest, which is negative where the electrons screen the hole better than at the reference. The final state is the one that an SCF with a closed shell reached, and there are no satellites, widths or intensities. Few atoms lie beside a dilute defect, so a shift doesn't show that its peak could be seen. A small v is a vacancy.", "lab_check": "This method missed its lab check, whose mark was a mean miss of 25%. On 36 shifts of a host's atom with one or two known bonds changed, r²SCAN's mean miss was 0.63 eV, or 56% of the measured shifts' mean size (59% in HSE06 and 52% in PBEsol). Of the 34 that were measured at 0.3 eV or more, it gave 33 the right sign and 1 almost no shift, but it gave the smaller shift of Si–H in silicon the wrong sign. All are lines of O, C, Si, Ge or As, so no metal's line was checked, and none was measured at a lone defect in a bulk crystal. They are of the same bond at a surface, at an interface or in a film, where its strain, screening and charge differ. Our shift was too large in 13 of the 14 where our defect was charged (mostly O–H), and too small in 15 of the 22 where it was neutral. On 6 shifts between two forms of a guest, mostly in heavily doped or implanted samples, r²SCAN's mean miss was 2.55 eV (89%), with every sign right. Most of that miss is from two shifts in SiO₂ between forms of opposite charge, which it made about 2.5 times too large.", "known_error": "In our tests in r²SCAN, a cell about twice as large moved 35 shifts at 16 charged defects by a mean 0.02 eV (1.5% of their mean size) and at most 0.08, and 12 shifts at 6 neutral ones by a mean 0.04 eV (6%) and at most 0.15, at a deep defect in silicon. A cutoff of 600 eV with harder PAW files for the light elements moved 20 shifts by a mean 0.01 eV (0.7%). Like atoms' core levels in the perfect cells differ by up to 0.04 eV, and mostly by under 0.01, so a shift of under 0.1 eV means little. Searching 61 defects again, with three times the random moves, found a lower state at 7 of their 183 stable charges (4%).", "notes": ["In our tests on a few gas molecules, the frozen core of this PAW file for Si made Si 2p shifts about 10% larger than all-electron ΔSCF's in PySCF with bonds to F or Cl, and about 20% with bonds to O."], "lines": [{"line": "O 1s", "atom": "O1", "which": "the defect's own O", "neighbours_in_r²SCAN": "2 Si at 1.61 to 1.62 Å", "against": "the line of O_N(+1) in the same crystal", "shift_eV": {"r²SCAN": -2.6, "HSE06": -2.61, "PBEsol": -2.45}, "agreement_between_methods": "The three methods agree on the sign. They span 0.16 eV, or 6% of their mean size.", "parts_in_r²SCAN_eV": {"initial_state": -2.8, "screening": 0.2}, "alignment_and_images_included_in_r²SCAN_eV": -0.43, "reference_sites_in_r²SCAN": [{"neighbours": "3 Si at 1.80 Å", "Bader_charge_e": -1.69}]}, {"line": "O 1s", "atom": "O2", "which": "the defect's own O", "neighbours_in_r²SCAN": "2 Si at 1.63 to 1.66 Å", "against": "the line of O_N(+1) in the same crystal", "shift_eV": {"r²SCAN": -2.07, "HSE06": -2.09, "PBEsol": -1.97}, "agreement_between_methods": "The three methods agree on the sign. They span 0.12 eV, or 6% of their mean size.", "parts_in_r²SCAN_eV": {"initial_state": -2.39, "screening": 0.32}, "alignment_and_images_included_in_r²SCAN_eV": -0.43, "reference_sites_in_r²SCAN": [{"neighbours": "3 Si at 1.80 Å", "Bader_charge_e": -1.69}]}, {"line": "Si 2p", "atom": "Si3", "which": "the Si whose bonds the defect changes most, or one of several such, which is on or near a site of its own, 1.6 Å from the nearest part of the defect", "neighbours_in_r²SCAN": "1 O at 1.61 Å, 2 N at 1.73 to 1.74 Å and 1 Si at 2.27 Å", "against": "the line of Si in the perfect crystal", "shift_eV": {"r²SCAN": -0.67, "HSE06": -0.62, "PBEsol": -0.6}, "agreement_between_methods": "The three methods agree on the sign. They span 0.07 eV, or 11% of their mean size.", "parts_in_r²SCAN_eV": {"initial_state": -0.5, "screening": -0.17}, "alignment_and_images_included_in_r²SCAN_eV": 0.0, "reference_sites_in_r²SCAN": [{"neighbours": "4 N at 1.73 to 1.74 Å", "Bader_charge_e": 3.08}]}], "structure_in_r²SCAN": {"shape": "One O lies 0.95 Å from a 3-fold site of N, with 2 Si at 1.61 to 1.62 Å. One O lies 0.31 Å from a 3-fold site of N, with 2 Si at 1.63 to 1.66 Å. Those two atoms are 2.46 Å apart. Of the host's other atoms, these have drawn together: Si–Si from 2.91 to 2.27 Å. The site of N that holds O is of kind 1 of 2, which has 3 Si at 1.73 to 1.74 Å in the perfect crystal. The site of N that holds O is of kind 1 of 2, which has 3 Si at 1.73 to 1.74 Å in the perfect crystal.", "largest_force_eV_per_Å": 0.02, "triplet_above_the_closed_shell_at_this_structure_and_k_point_eV": 3.69, "nearest_and_most_shifted_atoms": {"columns": "atom, x, y and z (Å from the defect's middle), and initial-state shift (eV; N 1s, O 1s and Si 2p) from its own site in the perfect crystal, or for one of the defect's own atoms from its reference", "rows": ["O1 -0.069 0.225 -1.207 -2.80", "O2 0.069 -0.224 1.207 -2.39", "Si3 1.188 -0.780 -1.193 -0.50", "Si4 -1.532 0.583 -1.808 +0.09", "Si5 1.016 -0.706 2.441 +0.05", "Si6 -1.431 0.454 0.996 +0.24", "N7 -2.348 -0.002 -0.405 -0.17", "N8 -1.229 2.257 -1.980 -0.13", "N9 -2.242 -0.051 2.440 -0.12", "N10 0.203 -0.266 3.898 -0.12", "N11 1.275 2.458 -0.517 -0.13", "N12 -1.178 2.163 0.925 +0.08", "N13 1.200 -2.419 2.367 +0.08", "N14 2.615 -0.021 -0.587 +0.18", "Si15 0.403 2.848 -1.964 +0.05", "N16 2.600 -0.035 2.369 +0.10", "Si17 1.235 -0.862 -3.458 -0.80", "N18 -2.112 -0.086 -3.315 +0.34", "N19 1.165 -2.423 -0.615 +0.24", "N20 2.765 -0.039 -3.575 -0.23", "N21 1.291 -2.577 -3.523 -0.27", "Si22 1.272 -3.480 -4.959 -0.26"]}, "references": {"O_N(+1)": "One O lies on a 3-fold site of N, with 3 Si at 1.80 Å. The site of N that holds O is of kind 2 of 2, which has 3 Si at 1.73 Å in the perfect crystal."}, "primitive_cell_Å": ["0.0000 0.0000 -2.9061", "3.8027 -6.5865 0.0000", "-7.6055 0.0000 0.0000"], "supercell_matrix": [[0, 2, 1], [0, 1, -1], [-4, -1, 0]], "nearest_image_Å": 13.2}, "run_times": ["r²SCAN relaxation in VASP, with core levels and a triplet's single point, 2 runs (168 atoms): 470 to 621 s each on 16 vCPUs (AMD EPYC).", "r²SCAN relaxation of the perfect cell in VASP, with core levels and Bader charges (168 atoms): 447 s on 16 vCPUs (AMD EPYC).", "r²SCAN single point in VASP, and its Bader charges in critic2, 3 runs (168 atoms): 265 to 357 s each on 16 vCPUs (AMD EPYC).", "r²SCAN single points without a core hole and with each, in VASP, from a semilocal warm-up, 4 runs (168 atoms): 317 to 1,221 s each on 16 vCPUs (AMD EPYC).", "HSE06 single point without a core hole, in VASP, from a semilocal warm-up, 3 runs (168 atoms): 684 to 846 s each on 16 vCPUs (AMD EPYC, Intel Xeon).", "HSE06 single point with a core hole, in VASP, from a semilocal warm-up, 7 runs (168 atoms): 758 to 1,320 s each on 16 vCPUs (AMD EPYC, Intel Xeon).", "PBEsol single points without a core hole and with each, in VASP, from a semilocal warm-up, 4 runs (168 atoms): 148 to 550 s each on 16 vCPUs (AMD EPYC, Intel Xeon).", "PBEsol single point without a core hole, in VASP, from a semilocal warm-up (168 atoms): 168 s on 16 vCPUs (AMD EPYC)."]}